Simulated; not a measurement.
{"formula": "CsUSeS", "space_group": "R3m", "property": "magnetic ground state among collinear orders", "method": {"name": "r²SCAN+rVV10", "program": "dft", "known_error": "On compounds of Ce, Yb and the actinides in our tests, it told rightly whether a magnet has a net moment or is an antiferromagnet in 29 of 41, and gave moments to 30 of 43 that have no magnetic order. Its competing phases and elements may have used any of our builds. Put on one zero, their energies agreed within 0.13 meV per atom in nine of ten, but about one magnetic run in fifty ended in another state."}, "notes": ["The moments are spins alone, and a site's is that within a sphere whose radius is about 0.4 of its atom's shortest bond.", "The values with spin–orbit coupling rest on a further run, with no atom moved and the spins started along c. All the others leave it out. A small change in an actinide's spin doesn't show that the coupling matters little.", "The polarisation is averaged over about 0.1 eV.", "A partly filled 5f shell has several states in r²SCAN, and a calculation can end in one that is up to 0.1 eV per atom above the lowest, with another gap and another ranking of the magnetic orders.", "The moments on uranium are the spins alone, without the orbital moment, which opposes the spin and is usually as large or larger. The real moments on uranium, and their order, may be quite different, or they may vanish.", "r²SCAN+rVV10 can give a metal moments that are too large, or that the real one lacks, and can choose the wrong order."], "caution": "Some of these results are doubtful; see the notes after them.", "structure": {"cell": {"a": 4.194, "c": 25.001}, "sites": [["Cs", "3a", 0, 0, 0], ["U", "3a", 0, 0, 0.1737], ["Se", "3a", 0, 0, 0.773], ["S", "3a", 0, 0, 0.5669]], "relaxed_in": "r²SCAN+rVV10", "starting_structure": "a calculated one from the Alexandria database"}, "values": {"magnetic_order": "ferromagnetic", "kind_of_order_is_decided_in_this_method": false, "net_moment_μB_per_formula_unit": 3.0, "magnetisation_T": 0.28, "site_moments_μB": {"U": 2.57, "Se": -0.04}, "spin_polarisation_at_fermi_level_percent": 100, "whole_band_gap_of_the_insulating_spin_eV": 2.9, "with_spin_orbit": {"sizes_of_spin_moments_μB": {"U": 2.42}, "net_spin_moment_μB_per_formula_unit": 2.89}, "without_it_on_the_same_k_points": {"sizes_of_spin_moments_μB": {"U": 2.57}, "net_spin_moment_μB_per_formula_unit": 3.0}, "list_of_orders": [{"order": "parallel spins", "energy_meV_per_magnetic_atom": 0}, {"order": "spins opposed in none of the U–U pairs at 4.19 Å, none at 7.26 Å and all at 8.68 Å", "energy_meV_per_magnetic_atom": 1.8}, {"order": "spins opposed in 1/3 of the U–U pairs at 4.19 Å, 2/3 at 7.26 Å and 1/6 at 8.68 Å", "energy_meV_per_magnetic_atom": 27}, {"order": "spins opposed in 2/3 of the U–U pairs at 4.19 Å, 2/3 at 7.26 Å and 2/3 at 8.68 Å", "energy_meV_per_magnetic_atom": 41}]}, "ground_state": {"method": "r²SCAN+rVV10", "program": "dft", "energy_above_hull_meV_per_atom": 21}, "notes_on_the_results": {"notes": ["By their coarse meshes of k-points, the list's energies can be several meV off.", "The magnetic order is undecided, since the lowest states are too close to rank with confidence. One of them has opposed spins and no net moment, and the values are for another.", "This is the lowest state found from seven collinear starts. The list's distances and energies, per U, are from rougher runs with fewer k-points, on the structure relaxed from parallel spins. With the full k-points, and relaxed only where that promised a gain, the best other state lies 0.7 meV per U higher. The list leaves out further states, from +43 up.", "It is a half-metal, with its gap in the minority spin. r²SCAN puts the filled 5f levels of uranium too high and the empty ones too low, which can close a gap, and then makes its magnetic order and spin polarisation unreliable.", "The ground state's bands, in r²SCAN+rVV10, touch or overlap only slightly, and that functional can close a real gap.", "Spin–orbit coupling takes the ground state's density of states at the Fermi level from 0.11 to 0.14 per eV per atom."]}}